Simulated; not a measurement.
{"formula": "K6CdTe4", "space_group": "P6_3mc", "property": "piezoelectric response", "method": {"name": "r²SCAN+rVV10, from the Berry phases and stresses of strained cells, the Born charges and the vibrations at Γ, at 0 K, with the response to a field in r²SCAN", "program": "dft", "known_error": "In our tests of r²SCAN on three crystals like wurtzite, d₃₃ was 2 to 20% from the measured one, and a soft crystal's coefficients, or those whose electrons' and atoms' parts largely cancel, can be much further off."}, "notes": ["The coefficients are the independent ones of one domain, in Voigt's notation, with x along a and y in the plane of a and b. e is for a held strain, and d for a free crystal. Both change sign in the inverted crystal.", "The values leave out spin–orbit coupling.", "The remaining notes are on the crystal's structure and ground state.", "The gap in r²SCAN+rVV10 is typically 20 to 30% too narrow, by our tests.", "With spin–orbit coupling a gap in r²SCAN+rVV10 is usually too narrow, so it needn't be nearer the real one than the gap without."], "caution": "The crystal's structure or ground state is in some doubt; see the notes after the results.", "values": {"largest_longitudinal_e_C_per_m2": 0.46, "largest_longitudinal_d_pC_per_N": null, "largest_shear_d_pC_per_N": null, "size_of_hydrostatic_d_pC_per_N": null, "largest_longitudinal_g_mV_m_per_N": 698, "largest_thickness_coupling_k2_percent": 18.8, "largest_shear_thickness_coupling_k2_percent": 23.7, "largest_clamped_film_e31f_C_per_m2": 0.58, "largest_harvesting_figure_GPa": 3.9, "e_C_per_m2": {"e15": 0.02, "e31": 0.14, "e33": -0.46}, "d_pC_per_N": null, "elastic_constants_GPa": {"C11": 33.1, "C12": 15.5, "C13": 12.7, "C33": 13.5, "C44": 8.4}}, "structure": {"cell": {"a": 11.068, "c": 8.156}, "sites": [["K", "6c", 0.1499, 0.8501, 0], ["K", "6c", 0.4788, 0.5212, 0.3098], ["Cd", "2b", "1/3", "2/3", 0.6856], ["Te", "2b", "1/3", "2/3", 0.0381], ["Te", "6c", 0.1906, 0.8094, 0.5815]], "relaxed_in": "r²SCAN+rVV10", "starting_structure": "a calculated one from the Materials Project"}, "ground_state": {"method": "r²SCAN+rVV10", "program": "dft", "energy_above_hull_meV_per_atom": 0, "magnetic_order": "none"}, "notes_on_the_results": {"notes": ["Strain coefficients, for a free crystal, as calculated but too unsure to count: d₁₅ = 2.3, d₃₁ = 23.2 and d₃₃ = −77.7 pC/N.", "The longitudinal e is largest in size along c, at −0.46 C/m². Of that, −0.12 comes from the electrons with the atoms held, and −0.34 from the atoms' shifts, to which the vibration at 78 cm⁻¹ (71% K and 29% Te, by kinetic energy) gives −0.37.", "A plate's most nearly longitudinal thickness vibration has a coupling k² of up to 18.8%, with the plate's normal along c. Along it, the static permittivity with the cell held is 7.8, and the stiffness against stretching is 14 GPa. A shear thickness vibration's k² is up to 23.7%, with the normal along any direction 31° from c. Its motion is along (x, y, z) = (−0.68, 0.00, 0.73) if the normal lies between x and z, with an e of 0.29 C/m² in size and a stiffness at zero field of 4.2 GPa. The static permittivity along that normal is 7.5.", "In a film that its substrate holds in the plane, the transverse coefficient e₃₁,f, which is the charge on its faces for a stretch in the plane, is up to 0.58 C/m² in size, with the film's normal along c. With that normal, e₃₁,f is +0.58 C/m² for any stretch in the plane. Of the +0.58, +0.16 comes from the electrons with the atoms held, and +0.42 from the atoms' shifts, to which the vibration at 78 cm⁻¹ (71% K and 29% Te, by kinetic energy) gives +0.43. The harvesting figure e₃₁,f²/ε is up to 3.9 GPa, with the normal along c, where the film's relative permittivity is 9.6.", "The strain coefficients d are too unsure to count one by one, since together they would change by more than a quarter with C₁₁, C₂₂, … C₆₆ each 1 GPa stiffer and the vibrations stiffer by their likely error. Most of that change comes from the elastic constants. So stiffened, the largest longitudinal d would be 56.7 pC/N and the largest shear coefficient would be 57.1 pC/N. A plate's largest voltage coefficient g is less sensitive, and is 698 mV m/N in size, with the field along c. The hydrostatic coefficient is too unsure to count as a result, since a small error in the forces would change it by more than a quarter. The least principal strain coefficient for a field along the polar axis is too unsure to count as a result, since a small error in the forces would change it by more than a quarter.", "Those oversensitive figures came out as follows: the largest longitudinal d 77.7 pC/N, the largest shear coefficient 78.1 pC/N, the hydrostatic coefficient 31.3 pC/N and the least principal strain coefficient −23.2 pC/N.", "The remaining notes are on the crystal's structure and ground state.", "The ground state's band edges weren't searched for again with spin–orbit coupling, so its gap with that may be too wide."]}, "run_times": {"this_property": ["r²SCAN+rVV10 finite-difference Γ-point phonons with their ground state (22 atoms, 36 k-points): 4.4 min on 16 vCPUs (AMD EPYC).", "r²SCAN DFPT permittivity and Born charges with their ground state (22 atoms, 36 k-points, further k-points of its own for the field's response): 6 s on one H100 GPU.", "r²SCAN+rVV10 single point with Berry-phase polarisation, 3 runs (22 atoms, 36 k-points): 94 s to 2.1 min each on 4 vCPUs (Intel Xeon), summing to 5.4 min.", "r²SCAN+rVV10 single point with Berry-phase polarisation, 2 runs (22 atoms, 36 k-points): 39 to 43 s each on 16 vCPUs (Intel Xeon).", "Together these used 1.9 vCPU-hours and 6 s of an H100."]}}